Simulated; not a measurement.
{"material": "amorphous SiO₂/largely crystalline HfO₂ with an oxide layer of 50% Ge and 50% La, at 3.6×10¹⁴ cations/cm²", "family": "thinner and thicker dipole layers between amorphous silica and largely crystalline hafnia", "design": {"dopant": "La", "codopant": "Ge", "share": 50, "cations": 4}, "added_cations_1e14_per_cm2": {"Ge": 1.81, "La": 1.81}, "method": "Learned potentials made this structure. NEP89 quenched the two films, and PET-MAD relaxed them, and then, with every mass set to 25 u, melted the middle of the stack at 5000 K, held it at 3200 K for 4.5 ps, cooled it to 1400 K in 9 ps and then to 100 K, and relaxed it. r²SCAN at 500 eV (PAW, Γ point, dipole correction) then relaxed it for up to 12 steps, towards 0.12 eV/Å. Atoms tagged 0 stayed where the potentials put them, and those tagged 2 moved as one body. The undoped stacks' and crystalline oxides' values were calculated beforehand in the DFT code, with the same PAW files. A threshold shift is the vacuum step of a blank, which is the same stack with a layer of HfO₂, less this stack's. The blank's layer has as many cations as this one. What HSE06 adds to the blank is taken from a blank with eight. No cell was tested for whether bonds still join the silica to the hafnia.", "check_against_measurements": "At this dose the method failed its check. With La, Al and Y, mean shifts from the blank were 0.165 V off, where predicting no shift gives 0.166, though the three came out in the measured order. From the stack with no layer, which wasn't the check's zero, they were 0.05 V off. The measured values were interpolated or scaled from other doses, and the other elements and quantities are unchecked at this one. No measured shift was compared for Ge. Measured with La alone, in other stacks: −55 mV for each 10¹⁴/cm² (Suarez-Segovia et al., IEEE Electron Device Letters), and −0.35 V from a cap of unknown dose (Sato et al., VLSI Symposium 2008).", "limits": "There is no silicon channel, gate metal or fixed charge, and the layer was put at the interface by hand. The potentials have no explicit long-range electrostatics. PET-MAD's energies favour large dipoles more than r²SCAN's do, so it probably exaggerates differences between layers. The slab's free faces can set its gap. The melt's height is fixed by an assumed volume for each oxide, which the added thickness mostly repeats.", "note": "This is one small glass. Its step scatters from glass to glass by 0.6 to 1.2 V, depending on the layer, so only the mean of many is a prediction. A state's shares are as the DFT code divides it among the atoms, and another division would give other shares.", "zero_of_the_shifts": "The blank only adds HfO₂ to HfO₂, which should shift nothing, yet its vacuum step lies 0.21 ± 0.05 V from that of the stack with no layer, for an unknown cause. So the zero of these shifts is unsure by about that much, and those from the blank were mostly more negative than the measured ones.", "threshold_shift_of_all_cells_V": {"mean": -0.225, "standard_error": 0.069, "cells": 127, "mean_from_the_stack_with_no_layer": -0.007}, "r2SCAN": {"vacuum_step_hafnia_less_silica_eV": -0.908, "slab_gap_eV": 4.113, "highest_filled_state_shares": {"Si": 0.03, "O": 0.94, "Hf": 0.0, "Ge": 0.0, "La": 0.02}, "lowest_empty_state_shares": {"Si": 0.0, "O": 0.4, "Hf": 0.59, "Ge": 0.0, "La": 0.0}, "threshold_shift_V": 0.409, "largest_force_left_eV_per_angstrom": 0.106, "dopants": {"Ge": {"effective_coordination_number": 3.94, "oxygen_bond_angstrom": 1.752, "share_of_its_oxygens_on_Si": 0.5, "share_of_its_oxygens_on_Hf": 0.38}, "La": {"effective_coordination_number": 5.21, "oxygen_bond_angstrom": 2.372, "share_of_its_oxygens_on_Si": 0.73, "share_of_its_oxygens_on_Hf": 0.36}}, "Si_O_Si_bridges": 40, "oxygens_on_one_Si": 18, "O_O_bonds": 0}, "structure_from_the_learned_potentials": {"cell_angstrom": [10.5, 10.5, 29.0], "elements": "Si O O Si Si Si Si O O Si Si O Si O O O O O O Si O O Si O O O O Si O Si O Si O O O O O O Si O O O Si O Si O Si Si O Si O Si Si O O Si O O O O O O O Si O Si O O O O O O O O O O Hf O O O O O O Hf Hf O Hf Hf Hf Hf O Hf O O Hf Hf Hf O O O O O O Hf Hf O O O O O O O Hf O O Hf O O O O O Hf O Hf O O O O O O O Hf O Hf O Hf Hf O O O Hf O Hf Hf O Ge O La O O Ge O O O La", "tags": "11100111110010101000110110011010100010101011100001110010100110110111010111121121121111111211121121112122112111212211122121112212122112112111221111111111111", "positions_angstrom": [[2.574, 0.155, 13.322], [4.691, 5.358, 10.209], [3.177, 9.456, 12.232], [3.596, 3.694, 6.675], [5.059, 10.08, 8.495], [9.023, 8.99, 12.182], [6.185, 5.614, 13.599], [10.234, 5.866, 14.873], [9.413, 8.307, 13.598], [2.452, 5.553, 15.999], [6.963, 6.134, 8.262], [6.933, 4.547, 8.553], [9.515, 0.916, 10.913], [4.485, 0.013, 5.284], [0.376, 8.607, 16.09], [4.47, 0.942, 7.799], [9.614, 8.117, 10.934], [0.477, 1.61, 7.942], [4.698, 9.013, 7.347], [1.615, 8.083, 7.134], [8.815, 3.566, 13.5], [0.038, 6.091, 9.396], [4.222, 6.594, 6.628], [9.802, 10.415, 9.674], [9.125, 3.98, 10.127], [10.227, 4.294, 7.284], [6.672, 10.283, 8.661], [3.39, 8.744, 10.789], [2.876, 3.171, 13.754], [5.058, 1.201, 6.281], [10.04, 0.409, 15.939], [3.952, 9.093, 5.883], [0.174, 1.988, 10.689], [4.401, 7.62, 5.347], [2.312, 8.982, 5.924], [0.42, 6.954, 7.061], [5.208, 6.82, 14.128], [8.428, 6.353, 7.56], [4.58, 3.784, 9.829], [5.656, 6.439, 7.37], [8.107, 1.67, 11.03], [4.059, 3.789, 8.222], [2.481, 2.912, 12.185], [3.63, 3.106, 10.997], [7.633, 3.372, 9.545], [4.502, 2.638, 5.831], [7.608, 0.792, 7.762], [0.862, 3.185, 7.759], [8.03, 2.126, 8.634], [5.657, 6.517, 10.761], [1.048, 6.804, 12.289], [0.272, 3.564, 10.442], [9.959, 5.845, 7.8], [2.048, 3.235, 6.659], [9.726, 10.477, 12.222], [10.395, 0.1, 8.196], [6.726, 6.979, 9.632], [1.39, 3.783, 9.186], [3.802, 5.15, 6.026], [4.194, 9.784, 9.825], [2.19, 1.289, 12.221], [8.996, 0.065, 7.333], [1.649, 4.203, 15.564], [2.355, 2.654, 15.309], [0.916, 9.347, 7.934], [1.003, 10.295, 15.593], [6.093, 3.12, 10.269], [2.06, 8.098, 10.148], [6.688, 1.162, 6.446], [1.224, 3.913, 11.75], [2.917, 7.122, 7.542], [6.53, 6.167, 12.078], [6.165, 6.235, 20.716], [1.524, 2.366, 16.982], [9.516, 9.938, 18.865], [6.726, 0.322, 23.716], [4.841, 7.366, 16.029], [8.52, 7.685, 16.963], [8.656, 6.098, 22.075], [9.718, 5.368, 18.654], [1.538, 9.548, 14.128], [9.92, 4.058, 21.334], [4.005, 0.392, 14.093], [8.996, 9.619, 17.057], [8.024, 6.369, 18.223], [2.518, 6.952, 15.188], [2.884, 1.162, 18.051], [4.936, 7.054, 19.224], [0.178, 2.394, 20.332], [5.254, 5.898, 22.585], [8.862, 7.386, 19.831], [5.537, 2.407, 20.836], [4.119, 5.225, 18.993], [3.566, 9.49, 22.543], [6.008, 10.45, 18.906], [10.318, 5.991, 20.677], [7.593, 7.676, 21.369], [4.017, 0.274, 19.756], [2.054, 10.105, 16.914], [1.512, 0.947, 19.524], [6.638, 4.9, 23.559], [5.448, 9.142, 15.584], [0.358, 7.599, 21.839], [5.486, 9.941, 22.525], [1.674, 8.021, 17.593], [3.774, 2.375, 16.177], [7.4, 2.765, 21.626], [6.454, 8.544, 19.483], [6.663, 0.609, 14.183], [3.654, 7.87, 20.364], [1.978, 2.561, 21.46], [6.046, 6.7, 17.453], [2.73, 0.633, 21.288], [6.052, 7.969, 22.695], [1.539, 5.907, 17.323], [5.329, 0.83, 15.602], [6.512, 1.997, 19.053], [6.372, 0.354, 20.908], [4.612, 4.185, 21.562], [7.453, 9.14, 11.967], [3.5, 6.63, 23.087], [2.892, 4.216, 20.396], [6.226, 2.65, 16.296], [0.598, 7.456, 14.102], [8.535, 9.356, 21.987], [9.879, 0.89, 21.431], [4.673, 0.283, 17.452], [8.891, 2.485, 23.665], [5.632, 4.148, 13.502], [1.827, 5.724, 21.053], [4.446, 1.376, 22.112], [7.819, 2.572, 17.569], [1.711, 1.202, 14.794], [8.168, 1.014, 22.546], [0.908, 8.047, 19.331], [10.23, 9.324, 20.67], [8.292, 4.141, 22.76], [9.603, 2.595, 18.567], [4.022, 2.788, 19.046], [7.376, 0.365, 17.274], [2.45, 7.757, 21.843], [1.445, 9.688, 21.591], [4.989, 3.89, 17.534], [0.339, 4.009, 17.466], [7.447, 5.74, 14.658], [8.911, 4.742, 14.716], [1.313, 3.805, 19.224], [6.961, 2.423, 12.814], [4.021, 5.196, 16.275], [4.611, 7.702, 11.179], [0.569, 7.23, 10.652], [9.058, 3.868, 16.321], [6.934, 4.389, 18.102], [3.672, 7.832, 17.645], [5.663, 9.111, 13.165]]}, "structure_after_r2SCAN": {"cell_angstrom": [10.5, 10.5, 29.0], "elements": "Si O O Si Si Si Si O O Si Si O Si O O O O O O Si O O Si O O O O Si O Si O Si O O O O O O Si O O O Si O Si O Si Si O Si O Si Si O O Si O O O O O O O Si O Si O O O O O O O O O O Hf O O O O O O Hf Hf O Hf Hf Hf Hf O Hf O O Hf Hf Hf O O O O O O Hf Hf O O O O O O O Hf O O Hf O O O O O Hf O Hf O O O O O O O Hf O Hf O Hf Hf O O O Hf O Hf Hf O Ge O La O O Ge O O O La", "tags": "11100111110010101000110110011010100010101011100001110010100110110111010111121121121111111211121121112122112111212211122121112212122112112111221111111111111", "positions_angstrom": [[2.414, 0.162, 13.258], [4.677, 5.374, 10.196], [3.058, 9.463, 12.19], [3.596, 3.694, 6.675], [5.059, 10.08, 8.495], [8.807, 9.063, 12.018], [5.958, 5.665, 13.53], [9.952, 5.919, 14.824], [9.115, 8.331, 13.436], [2.136, 5.584, 15.872], [6.963, 6.134, 8.262], [6.933, 4.547, 8.553], [9.447, 1.023, 10.879], [4.485, 0.013, 5.284], [0.05, 8.653, 15.953], [4.47, 0.942, 7.799], [9.484, 8.198, 10.803], [0.477, 1.61, 7.942], [4.698, 9.013, 7.347], [1.615, 8.083, 7.134], [8.574, 3.65, 13.386], [0.02, 6.1, 9.39], [4.222, 6.594, 6.628], [9.782, 10.494, 9.674], [9.131, 4.051, 10.076], [10.227, 4.294, 7.284], [6.672, 10.283, 8.661], [3.304, 8.77, 10.742], [2.747, 3.184, 13.738], [5.058, 1.201, 6.281], [9.734, 0.454, 15.752], [3.952, 9.093, 5.883], [0.144, 2.054, 10.709], [4.401, 7.62, 5.347], [2.312, 8.982, 5.924], [0.42, 6.954, 7.061], [4.914, 6.818, 14.042], [8.428, 6.353, 7.56], [4.554, 3.803, 9.82], [5.656, 6.439, 7.37], [8.082, 1.892, 10.97], [4.059, 3.789, 8.222], [2.415, 2.95, 12.151], [3.591, 3.142, 10.993], [7.634, 3.355, 9.577], [4.502, 2.638, 5.831], [7.608, 0.792, 7.762], [0.862, 3.185, 7.759], [8.03, 2.126, 8.634], [5.603, 6.57, 10.723], [0.852, 6.872, 12.251], [0.243, 3.627, 10.419], [9.959, 5.845, 7.8], [2.048, 3.235, 6.659], [9.515, 10.545, 12.172], [10.395, 0.1, 8.196], [6.704, 7.001, 9.617], [1.39, 3.783, 9.186], [3.802, 5.15, 6.026], [4.146, 9.81, 9.806], [2.135, 1.321, 12.156], [8.996, 0.065, 7.333], [1.35, 4.229, 15.424], [2.095, 2.684, 15.238], [0.916, 9.347, 7.934], [0.711, 10.347, 15.451], [6.048, 3.129, 10.252], [1.966, 8.133, 10.115], [6.688, 1.162, 6.446], [1.185, 3.988, 11.73], [2.917, 7.122, 7.542], [6.443, 6.308, 12.086], [5.77, 6.26, 20.595], [1.201, 2.402, 16.847], [9.114, 9.994, 18.705], [6.331, 0.362, 23.573], [4.511, 7.407, 15.921], [8.177, 7.769, 16.831], [8.26, 6.138, 21.933], [9.377, 5.416, 18.506], [1.298, 9.581, 14.014], [9.525, 4.098, 21.192], [3.809, 0.358, 14.088], [8.653, 9.697, 16.877], [7.684, 6.42, 18.058], [2.214, 7.008, 15.107], [2.548, 1.18, 17.93], [4.566, 7.069, 19.103], [-0.203, 2.434, 20.197], [4.858, 5.938, 22.443], [8.472, 7.424, 19.685], [5.136, 2.45, 20.694], [3.74, 5.25, 18.855], [3.171, 9.53, 22.401], [5.642, 10.475, 18.783], [9.923, 6.027, 20.546], [7.197, 7.716, 21.227], [3.651, 0.293, 19.628], [1.714, 10.139, 16.8], [1.141, 0.99, 19.389], [6.243, 4.94, 23.417], [5.282, 9.125, 15.527], [-0.037, 7.639, 21.697], [5.091, 9.981, 22.383], [1.34, 8.049, 17.461], [3.479, 2.402, 16.167], [7.004, 2.805, 21.483], [6.057, 8.578, 19.381], [6.47, 0.602, 14.11], [3.254, 7.875, 20.216], [1.582, 2.602, 21.318], [5.699, 6.718, 17.342], [2.335, 0.673, 21.146], [5.656, 8.009, 22.553], [1.225, 5.931, 17.2], [5.14, 0.83, 15.552], [6.132, 2.029, 18.909], [5.976, 0.394, 20.766], [4.216, 4.225, 21.42], [7.25, 9.27, 11.744], [3.104, 6.67, 22.945], [2.502, 4.259, 20.266], [5.926, 2.712, 16.144], [0.29, 7.517, 14.023], [8.139, 9.396, 21.844], [9.483, 0.93, 21.288], [4.317, 0.268, 17.327], [8.495, 2.526, 23.522], [5.443, 4.194, 13.33], [1.431, 5.764, 20.91], [4.051, 1.416, 21.969], [7.469, 2.63, 17.461], [1.482, 1.232, 14.689], [7.773, 1.054, 22.404], [0.541, 8.108, 19.179], [9.839, 9.369, 20.524], [7.897, 4.181, 22.618], [9.26, 2.628, 18.424], [3.664, 2.812, 18.964], [6.997, 0.42, 17.104], [2.054, 7.797, 21.701], [1.049, 9.728, 21.449], [4.641, 3.909, 17.432], [0.012, 4.051, 17.324], [7.161, 5.778, 14.654], [8.634, 4.8, 14.623], [0.945, 3.837, 19.083], [6.755, 2.433, 12.74], [3.695, 5.213, 16.165], [4.51, 7.719, 11.118], [0.451, 7.301, 10.607], [8.731, 3.9, 16.205], [6.589, 4.419, 18.008], [3.339, 7.894, 17.53], [5.551, 9.106, 13.108]]}, "run_times": ["melt and quench of 2 cells with the learned potential PET-MAD, 64 runs (155 atoms): 2,180 to 5,433 s each on 4 vCPUs (AMD EPYC, Intel Xeon).", "r²SCAN relaxation, 128 runs (155 atoms): 104 to 811 s each on 16 vCPUs (AMD EPYC, Intel Xeon).", "HSE06 single point, 4 runs (155 atoms): 494 to 588 s each on 16 vCPUs (AMD EPYC)."]}